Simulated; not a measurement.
{"formula": "KSn4(PO4)3", "space_group": "R3c", "property": "Bader charges", "method": {"name": "r²SCAN, with Bader's analysis of the density", "program": "our DFT code", "known_error": "In our tests on over 100 crystals, our DFT code's and VASP's mean charges of an element differed by 0.01 e in the median, and by about 0.3 e at most, in perchlorates, where our DFT code's match a calculation with all the electrons."}, "notes": ["A Bader charge is not an oxidation state: in a salt it's usually smaller, and in an alloy it also counts how the atoms share the space.", "Our own script averages the atoms' charges, and gives any maximum of the density on a bond between two like atoms of a non-metal or metalloid to those atoms.", "The values leave out spin–orbit coupling.", "The remaining notes are on the crystal's structure and ground state.", "The gap in r²SCAN is typically 20 to 30% too narrow, by our tests."], "structure": {"cell": {"a": 9.829, "c": 24.57}, "sites": [["K", "6a", 0, 0, -0.0007], ["Sn", "6a", 0, 0, 0.1492], ["Sn", "18b", 0.1593, 0.409, 0.453], ["P", "18b", 0.005, 0.4703, 0.2494], ["O", "18b", 0.0114, 0.4681, 0.6932], ["O", "18b", 0.0381, 0.2504, 0.9137], ["O", "18b", 0.1119, 0.3712, 0.1266], ["O", "18b", 0.1673, 0.4907, 0.2634]], "relaxed_in": "r²SCAN", "starting_structure": "a measured one from the Crystallography Open Database"}, "values": {"mean_charges_e": {"K": 0.88, "Sn": 1.45, "P": 3.88, "O": -1.53}, "mean_basin_volumes_Å3": {"K": 17.6, "Sn": 27.7, "P": 2.8, "O": 17.0}}, "ground_state": {"method": "r²SCAN", "program": "our DFT code", "energy_above_hull_meV_per_atom": 0, "magnetic_order": "none"}, "run_times": {"this_property": ["Our DFT code, r²SCAN single point with Bader charges (40 atoms, 4×4×4 k-mesh): 37 s on 16 vCPUs (AMD EPYC)."]}}